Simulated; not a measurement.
{"material": "Mo on CdTe(110)", "family": "semiconductors under one contact", "design": {"semiconductor": "CdTe", "face": "(110)", "contact": "Mo"}, "name": "Mo on CdTe(110)", "semiconductor": "CdTe", "semiconductor_face": "(110)", "contact": "Mo", "contact_structure": "bcc", "contact_space_group": "Im-3m", "spin": "none, so any magnetic order is left out", "terminating_element": null, "segregated_element": null, "method": "Periodic cells of alternating semiconductor and contact, each with two interfaces and its own orientation of the contact, which takes the strain. The learned potential PET-MAD chose each cell's endings and arrangement. Our DFT code then relaxed all but the semiconductor's middle in r²SCAN (PAW, 480 eV). A barrier joins r²SCAN's Fermi level to the bulk's HSE06 band edges through the electrostatic potential in that middle, with spin–orbit coupling in the valence edge. It and the interface energy are means of the cell's two interfaces. The interface energy is against the bulk semiconductor and the strained contact, whose strain energy is the learned potential's, at the chemical potentials given, which are in the middle of any range that is left free, and against the pure element for any added atoms. That with no reservoir has each cell at the potentials that favour it least, of those that the two crystals allow. A relaxation has settled once its forces are under 0.12 eV/Å and the next step promises under 0.03 eV, or once they are under 0.35 eV/Å and two steps have gained under 0.03 eV.", "check_against_measurements": {"summary": "The calculated electron barriers were compared with 84 published values, for cleanly laid metals and a few silicides on 16 semiconductors, and their difference between two semiconductors under one contact was 0.42 eV off (root mean square), or 0.38 eV without two partly finished cases. Diamond, SiC, GaN and ZnO were then set aside, as their barriers had been 0.6 to 1.2 eV off in separate checks of changing the contact, and on the other eleven it was 0.30 eV off, against 0.58 eV for predicting none, with barriers that were 0.16 eV too low on average, and nearly 0.4 eV on ZnS, ZnTe and CdTe. The difference between two contacts on one III–V crystal was worse than predicting none, and so was that between two nitrides or other such compounds on Si or Ge. On Ge, counting a later comparison, six of the seven contacts that were calculated under 0.35 eV measure 0.49 to 0.60. The ordered alloys, InAs, GaSb, AlSb, AlP, BP, BAs, BeTe, CdSe, the polar faces of CdS, compound contacts on any of these but Si and Ge, hole barriers, interface energies and the effect of changing the face are unchecked.", "properties": {"electron barrier": {"bar": "missed, with an error in a change of 0.42 eV, against a bar of 0.40 and 1.50 for predicting no change, once two partly finished cases are counted", "least_change_taken_as_resolved": "0.45 eV"}}, "failed": {"a barrier's change between two contacts on one III–V crystal": "an error in a change of 0.22 eV, against a bar of 0.40 and 0.17 for predicting no change", "a barrier's change between two nitrides or other such compounds on Si or Ge": "an error in a change of 0.36 eV, against a bar of 0.40 and 0.26 for predicting no change"}}, "notes": ["every interface is clean and at 0 K; the search lets the outer 3 to 4 Å of each crystal mix, which for a reactive metal can take up most or all of the contact, as that may be only 11 Å thick", "the search is short and can miss the lowest arrangement, and the barriers have no image lowering or band bending", "the k-mesh is shifted to leave out the zone's centre, so states at a band's very edge aren't sampled; a negative barrier means that the Fermi level lies in the band, and its size is rough", "VASP supplied the band edges' small steps from the k-mesh to the true extrema, and the spin–orbit shift"], "caution": "Some of these results are doubtful; see the notes after them.", "electron_barrier_eV": -0.01, "hole_barrier_eV": 1.25, "hse06_band_gap_eV": 1.24, "interface_energy_J_per_m2": 1.49, "interface_energy_with_no_reservoir_J_per_m2": 1.88, "values_are": "means over the cells", "cells_without_a_result": 0, "barrier_standard_error_eV": 0.07, "barrier_standard_error_is": "from the 0.14 eV by which such a contact's cells usually scatter", "chemical_potentials_against_the_elements_eV": {"Cd": -0.57, "Te": -0.57, "Mo": 0.0}, "cells": [{"contact_face": "(100)", "contact_strains_percent": [4.1, -1.8], "area_angstrom2": 60.9, "formula": "Cd17Mo48Te22", "electron_barrier_eV": -0.07, "hole_barrier_eV": 1.32, "interface_energy_J_per_m2": 1.47, "rough_electron_barriers_at_the_semiconductors_upper_and_lower_faces_from_the_field_in_its_middle_eV": [-0.01, -0.14], "depth_of_the_deepest_atom_whose_bonding_differs_from_the_bulks_angstrom": 5.1, "k_mesh": [4, 4, 1], "largest_force_eV_per_angstrom": 0.094, "relaxation_settled": true, "thickest_mixed_layer_angstrom": 0.0, "contact_atoms": 48, "contact_atoms_over_3.6_angstrom_from_the_semiconductors": 25, "structure_from_the_learned_potential": {"lattice_angstrom": [[0.0, 6.561, 0.0], [-9.278, 0.0, 0.0], [-0.389, 5.053, 34.229]], "species": ["Mo", "Mo", "Mo", "Mo", "Mo", "Mo", "Mo", "Mo", "Mo", "Mo", "Mo", "Mo", "Mo", "Mo", "Mo", "Mo", "Mo", "Mo", "Te", "Te", "Te", "Te", "Cd", "Cd", "Te", "Te", "Cd", "Cd", "Te", "Te", "Cd", "Cd", "Te", "Te", "Cd", "Cd", "Te", "Te", "Cd", "Cd", "Te", "Te", "Cd", "Cd", "Te", "Te", "Cd", "Cd", "Te", "Te", "Cd", "Cd", "Cd", "Te", "Te", "Te", "Te", "Mo", "Mo", "Mo", "Mo", "Mo", "Mo", "Mo", "Mo", "Mo", "Mo", "Mo", "Mo", "Mo", "Mo", "Mo", "Mo", "Mo", "Mo", "Mo", "Mo", "Mo", "Mo", "Mo", "Mo", "Mo", "Mo", "Mo", "Mo", "Mo", "Mo"], "cartesian_positions_angstrom": [[-8.518, 0.538, -14.69], [-5.415, 0.536, -14.69], [-5.414, 3.859, -14.686], [-2.327, 3.847, -14.697], [-8.519, 3.861, -14.678], [-2.328, 0.542, -14.697], [-6.966, 2.197, -13.115], [-0.789, 2.198, -13.127], [-3.865, 2.199, -13.125], [-6.967, 5.48, -13.072], [-0.782, 5.48, -13.058], [-3.874, 5.481, -13.055], [-2.323, 3.731, -11.616], [-8.48, 0.649, -11.59], [-5.451, 0.65, -11.593], [-5.453, 3.738, -11.579], [-2.324, 0.654, -11.604], [-8.477, 3.737, -11.575], [-6.965, 5.499, -9.98], [-6.962, 2.224, -9.771], [-3.858, 2.187, -9.785], [-0.788, 2.19, -9.779], [-3.761, 5.484, -9.732], [-0.898, 5.486, -9.723], [-4.606, 4.983, -7.009], [-0.023, 4.987, -7.01], [-2.312, 3.365, -6.781], [-6.953, 3.355, -6.878], [-2.32, 1.64, -4.639], [-6.959, 1.64, -4.639], [0.0, 0.0, -4.639], [-4.639, 0.0, -4.639], [0.0, 4.92, -2.32], [-4.639, 4.92, -2.32], [-6.959, 3.28, -2.32], [-2.32, 3.28, -2.32], [-6.959, 1.64, 0.0], [-2.32, 1.64, 0.0], [-4.639, 0.0, 0.0], [0.0, 0.0, 0.0], [-4.639, 4.92, 2.32], [0.0, 4.92, 2.32], [-2.32, 3.28, 2.32], [-6.959, 3.28, 2.32], [-2.32, 1.64, 4.639], [-6.959, 1.64, 4.639], [0.0, 0.0, 4.639], [-4.639, 0.0, 4.639], [-0.076, 5.042, 7.09], [-4.645, 5.028, 6.972], [-6.999, 3.667, 6.52], [-2.409, 3.336, 6.881], [-8.912, 5.6, 9.918], [-5.933, 5.612, 10.181], [-2.579, 5.617, 10.117], [-3.014, 2.335, 9.826], [-8.563, 2.29, 9.826], [-1.192, 7.551, 11.617], [-1.188, 3.653, 11.612], [-4.2, 7.224, 11.755], [-4.193, 3.98, 11.756], [-7.418, 7.294, 11.86], [-7.421, 3.904, 11.851], [-2.727, 2.326, 13.285], [-8.9, 5.603, 13.214], [-5.812, 2.325, 13.236], [-2.695, 5.606, 13.198], [-8.892, 2.324, 13.342], [-5.811, 5.606, 13.242], [-1.168, 7.234, 14.814], [-1.168, 3.977, 14.821], [-4.264, 7.232, 14.839], [-4.264, 3.982, 14.842], [-7.347, 7.235, 14.88], [-7.349, 3.974, 14.877], [-8.899, 2.325, 16.422], [-5.804, 2.326, 16.395], [-2.717, 2.325, 16.391], [-8.904, 5.608, 16.382], [-5.805, 5.608, 16.389], [-2.708, 5.608, 16.368], [-1.169, 7.246, 17.984], [-7.354, 7.248, 18.008], [-4.26, 7.249, 17.99], [-1.171, 3.969, 18.001], [-7.354, 3.968, 18.015], [-4.258, 3.967, 18.005]]}, "structure_relaxed_in_r2scan": {"lattice_angstrom": [[0.0, 6.561, 0.0], [-9.278, 0.0, 0.0], [-0.386, 5.066, 34.168]], "species": ["Mo", "Mo", "Mo", "Mo", "Mo", "Mo", "Mo", "Mo", "Mo", "Mo", "Mo", "Mo", "Mo", "Mo", "Mo", "Mo", "Mo", "Mo", "Te", "Te", "Te", "Te", "Cd", "Cd", "Te", "Te", "Cd", "Cd", "Te", "Te", "Cd", "Cd", "Te", "Te", "Cd", "Cd", "Te", "Te", "Cd", "Cd", "Te", "Te", "Cd", "Cd", "Te", "Te", "Cd", "Cd", "Te", "Te", "Cd", "Cd", "Cd", "Te", "Te", "Te", "Te", "Mo", "Mo", "Mo", "Mo", "Mo", "Mo", "Mo", "Mo", "Mo", "Mo", "Mo", "Mo", "Mo", "Mo", "Mo", "Mo", "Mo", "Mo", "Mo", "Mo", "Mo", "Mo", "Mo", "Mo", "Mo", "Mo", "Mo", "Mo", "Mo", "Mo"], "cartesian_positions_angstrom": [[-8.514, 0.538, -14.661], [-5.408, 0.542, -14.66], [-5.406, 3.836, -14.646], [-2.321, 3.823, -14.65], [-8.512, 3.831, -14.651], [-2.322, 0.546, -14.659], [-6.961, 2.18, -13.092], [-0.779, 2.185, -13.094], [-3.863, 2.184, -13.086], [-6.961, 5.465, -13.028], [-0.778, 5.466, -13.031], [-3.867, 5.466, -13.023], [-2.325, 3.712, -11.6], [-8.489, 0.615, -11.599], [-5.435, 0.616, -11.597], [-5.436, 3.736, -11.573], [-2.313, 0.667, -11.59], [-8.482, 3.738, -11.58], [-6.964, 5.477, -9.943], [-6.962, 2.207, -9.788], [-3.859, 2.186, -9.723], [-0.782, 2.177, -9.727], [-3.76, 5.484, -9.755], [-0.881, 5.476, -9.757], [-4.594, 4.991, -6.978], [-0.053, 4.988, -6.976], [-2.325, 3.33, -6.859], [-6.962, 3.419, -6.881], [-2.32, 1.64, -4.639], [-6.959, 1.64, -4.639], [0.0, 0.0, -4.639], [-4.639, 0.0, -4.639], [0.0, 4.92, -2.32], [-4.639, 4.92, -2.32], [-6.959, 3.28, -2.32], [-2.32, 3.28, -2.32], [-6.959, 1.64, 0.0], [-2.32, 1.64, 0.0], [-4.639, 0.0, 0.0], [0.0, 0.0, 0.0], [-4.639, 4.92, 2.32], [0.0, 4.92, 2.32], [-2.32, 3.28, 2.32], [-6.959, 3.28, 2.32], [-2.32, 1.64, 4.639], [-6.959, 1.64, 4.639], [0.0, 0.0, 4.639], [-4.639, 0.0, 4.639], [-0.057, 5.038, 7.074], [-4.604, 5.008, 6.927], [-6.977, 3.706, 6.5], [-2.372, 3.311, 6.945], [-8.903, 5.614, 9.958], [-5.962, 5.63, 10.137], [-2.581, 5.631, 10.092], [-3.062, 2.354, 9.886], [-8.591, 2.306, 9.9], [-1.212, 7.496, 11.685], [-1.21, 3.741, 11.7], [-4.211, 7.183, 11.794], [-4.208, 4.05, 11.801], [-7.391, 7.3, 11.909], [-7.383, 3.926, 11.902], [-2.722, 2.336, 13.269], [-8.899, 5.614, 13.219], [-5.817, 2.339, 13.27], [-2.706, 5.619, 13.22], [-8.918, 2.341, 13.299], [-5.815, 5.618, 13.252], [-1.168, 7.25, 14.817], [-1.169, 3.978, 14.826], [-4.269, 7.256, 14.848], [-4.27, 3.976, 14.855], [-7.35, 7.248, 14.888], [-7.35, 3.982, 14.893], [-8.916, 2.331, 16.388], [-5.802, 2.331, 16.393], [-2.719, 2.331, 16.383], [-8.908, 5.617, 16.37], [-5.797, 5.618, 16.383], [-2.712, 5.617, 16.367], [-1.161, 7.254, 17.964], [-7.351, 7.253, 17.996], [-4.263, 7.253, 17.979], [-1.161, 3.974, 17.979], [-7.351, 3.971, 18.008], [-4.261, 3.977, 17.992]]}}, {"contact_face": "(110)", "contact_strains_percent": [-1.8, -1.8], "area_angstrom2": 60.9, "formula": "Cd18Mo54Te22", "electron_barrier_eV": -0.03, "hole_barrier_eV": 1.27, "interface_energy_J_per_m2": 1.52, "depth_of_the_deepest_atom_whose_bonding_differs_from_the_bulks_angstrom": 4.6, "k_mesh": [4, 4, 1], "largest_force_eV_per_angstrom": 0.107, "relaxation_settled": true, "thickest_mixed_layer_angstrom": 0.0, "contact_atoms": 54, "contact_atoms_over_3.6_angstrom_from_the_semiconductors": 36, "structure_from_the_learned_potential": {"lattice_angstrom": [[4.639, 6.561, 0.0], [-4.639, 6.561, 0.0], [-3.848, 1.081, 37.721]], "species": ["Mo", "Mo", "Mo", "Mo", "Mo", "Mo", "Mo", "Mo", "Mo", "Mo", "Mo", "Mo", "Mo", "Mo", "Mo", "Mo", "Mo", "Mo", "Te", "Te", "Te", "Cd", "Te", "Te", "Cd", "Cd", "Te", "Te", "Cd", "Cd", "Te", "Te", "Cd", "Cd", "Te", "Te", "Cd", "Cd", "Te", "Te", "Cd", "Cd", "Te", "Te", "Cd", "Cd", "Te", "Te", "Cd", "Cd", "Te", "Te", "Cd", "Cd", "Cd", "Te", "Te", "Te", "Mo", "Mo", "Mo", "Mo", "Mo", "Mo", "Mo", "Mo", "Mo", "Mo", "Mo", "Mo", "Mo", "Mo", "Mo", "Mo", "Mo", "Mo", "Mo", "Mo", "Mo", "Mo", "Mo", "Mo", "Mo", "Mo", "Mo", "Mo", "Mo", "Mo", "Mo", "Mo", "Mo", "Mo", "Mo", "Mo"], "cartesian_positions_angstrom": [[1.883, 7.404, -16.644], [0.86, 10.354, -16.64], [-0.714, 8.19, -16.636], [-1.212, 3.12, -16.633], [4.439, 6.728, -16.624], [1.374, 2.337, -16.613], [0.325, 5.259, -16.563], [2.91, 4.537, -16.562], [-2.257, 5.985, -16.566], [1.396, 8.858, -14.52], [-0.724, 1.675, -14.492], [-0.206, 6.759, -14.422], [-2.766, 7.457, -14.382], [-1.196, 9.623, -14.385], [0.865, 3.786, -14.355], [0.335, 11.822, -14.358], [2.382, 6.004, -14.27], [-1.745, 4.533, -14.263], [0.77, 10.091, -12.255], [4.292, 6.843, -12.231], [0.118, 5.307, -12.133], [-2.51, 9.096, -11.92], [2.308, 8.402, -9.395], [-2.275, 8.238, -9.271], [0.132, 6.706, -9.134], [-0.087, 0.317, -8.913], [0.013, 11.472, -6.954], [-0.031, 4.915, -6.992], [-2.328, 9.898, -6.906], [-2.333, 3.218, -6.963], [-2.32, 8.201, -4.639], [2.32, 8.201, -4.639], [-4.639, 6.561, -4.639], [0.0, 6.561, -4.639], [0.0, 11.481, -2.32], [0.0, 4.92, -2.32], [-2.32, 9.841, -2.32], [-2.32, 3.28, -2.32], [-2.32, 8.201, 0.0], [2.32, 8.201, 0.0], [-4.639, 6.561, 0.0], [0.0, 6.561, 0.0], [0.0, 11.481, 2.32], [0.0, 4.92, 2.32], [-2.32, 9.841, 2.32], [-2.32, 3.28, 2.32], [-2.32, 8.201, 4.639], [2.32, 8.201, 4.639], [-4.639, 6.561, 4.639], [0.0, 6.561, 4.639], [0.058, 11.466, 6.967], [-0.008, 5.133, 7.049], [-2.414, 10.138, 6.628], [-2.157, 3.402, 6.806], [-0.17, 12.385, 9.597], [2.437, 8.569, 9.797], [-1.523, 6.8, 9.921], [1.961, 3.535, 9.892], [0.599, 7.796, 11.936], [0.085, 2.704, 11.947], [-1.962, 8.529, 12.022], [3.205, 7.051, 12.022], [-3.486, 6.328, 12.06], [-0.423, 10.722, 12.06], [2.141, 10.025, 12.09], [1.624, 4.936, 12.158], [-0.901, 5.564, 12.186], [0.615, 1.24, 14.229], [0.087, 9.249, 14.233], [2.667, 8.524, 14.229], [3.718, 5.602, 14.281], [2.142, 3.431, 14.29], [1.131, 6.382, 14.298], [-3.008, 4.893, 14.308], [-1.435, 7.058, 14.308], [-0.413, 4.108, 14.312], [3.191, 7.071, 16.556], [1.641, 4.884, 16.563], [-0.423, 10.712, 16.558], [0.087, 2.688, 16.556], [-1.969, 8.526, 16.562], [0.614, 7.804, 16.56], [-3.518, 6.343, 16.561], [-0.936, 5.612, 16.566], [2.148, 9.982, 16.564], [3.706, 5.62, 18.829], [2.153, 3.426, 18.82], [0.092, 9.259, 18.829], [0.599, 1.236, 18.83], [-1.461, 7.064, 18.834], [1.122, 6.344, 18.828], [-2.995, 4.886, 18.83], [-0.427, 4.157, 18.831], [2.668, 8.524, 18.83]]}, "structure_relaxed_in_r2scan": {"lattice_angstrom": [[4.639, 6.561, 0.0], [-4.639, 6.561, 0.0], [-3.847, 1.075, 37.672]], "species": ["Mo", "Mo", "Mo", "Mo", "Mo", "Mo", "Mo", "Mo", "Mo", "Mo", "Mo", "Mo", "Mo", "Mo", "Mo", "Mo", "Mo", "Mo", "Te", "Te", "Te", "Cd", "Te", "Te", "Cd", "Cd", "Te", "Te", "Cd", "Cd", "Te", "Te", "Cd", "Cd", "Te", "Te", "Cd", "Cd", "Te", "Te", "Cd", "Cd", "Te", "Te", "Cd", "Cd", "Te", "Te", "Cd", "Cd", "Te", "Te", "Cd", "Cd", "Cd", "Te", "Te", "Te", "Mo", "Mo", "Mo", "Mo", "Mo", "Mo", "Mo", "Mo", "Mo", "Mo", "Mo", "Mo", "Mo", "Mo", "Mo", "Mo", "Mo", "Mo", "Mo", "Mo", "Mo", "Mo", "Mo", "Mo", "Mo", "Mo", "Mo", "Mo", "Mo", "Mo", "Mo", "Mo", "Mo", "Mo", "Mo", "Mo"], "cartesian_positions_angstrom": [[1.88, 7.41, -16.624], [0.86, 10.352, -16.629], [-0.718, 8.188, -16.618], [-1.216, 3.118, -16.625], [4.427, 6.73, -16.628], [1.372, 2.337, -16.595], [0.319, 5.263, -16.562], [2.911, 4.536, -16.552], [-2.264, 5.984, -16.548], [1.392, 8.877, -14.494], [-0.724, 1.653, -14.483], [-0.232, 6.733, -14.403], [-2.778, 7.455, -14.354], [-1.194, 9.618, -14.347], [0.877, 3.802, -14.354], [0.312, 11.824, -14.372], [2.365, 6.002, -14.296], [-1.734, 4.526, -14.278], [0.716, 10.113, -12.219], [4.366, 6.844, -12.207], [0.128, 5.304, -12.066], [-2.551, 9.175, -11.892], [2.33, 8.378, -9.381], [-2.259, 8.23, -9.253], [0.146, 6.652, -9.247], [-0.06, 0.282, -8.952], [0.02, 11.463, -6.938], [-0.021, 4.932, -6.993], [-2.333, 9.89, -6.932], [-2.317, 3.213, -6.987], [-2.32, 8.201, -4.639], [2.32, 8.201, -4.639], [-4.639, 6.561, -4.639], [0.0, 6.561, -4.639], [0.0, 11.481, -2.32], [0.0, 4.92, -2.32], [-2.32, 9.841, -2.32], [-2.32, 3.28, -2.32], [-2.32, 8.201, 0.0], [2.32, 8.201, 0.0], [-4.639, 6.561, 0.0], [0.0, 6.561, 0.0], [0.0, 11.481, 2.32], [0.0, 4.92, 2.32], [-2.32, 9.841, 2.32], [-2.32, 3.28, 2.32], [-2.32, 8.201, 4.639], [2.32, 8.201, 4.639], [-4.639, 6.561, 4.639], [0.0, 6.561, 4.639], [0.08, 11.476, 6.946], [0.011, 5.126, 7.029], [-2.386, 10.129, 6.664], [-2.138, 3.361, 6.894], [-0.217, 12.446, 9.573], [2.481, 8.57, 9.739], [-1.579, 6.832, 9.898], [2.065, 3.561, 9.881], [0.607, 7.792, 11.952], [0.065, 2.71, 11.974], [-1.983, 8.536, 12.049], [3.215, 7.078, 12.034], [-3.494, 6.327, 12.028], [-0.44, 10.726, 12.026], [2.104, 10.004, 12.074], [1.612, 4.92, 12.167], [-0.912, 5.584, 12.166], [0.61, 1.243, 14.224], [0.076, 9.253, 14.229], [2.656, 8.531, 14.242], [3.712, 5.605, 14.28], [2.13, 3.435, 14.304], [1.126, 6.384, 14.297], [-3.017, 4.894, 14.29], [-1.439, 7.058, 14.303], [-0.418, 4.115, 14.304], [3.187, 7.073, 16.54], [1.636, 4.885, 16.549], [-0.434, 10.72, 16.541], [0.078, 2.692, 16.527], [-1.972, 8.528, 16.54], [0.61, 7.8, 16.539], [-3.516, 6.337, 16.539], [-0.947, 5.614, 16.542], [2.144, 9.982, 16.541], [3.705, 5.615, 18.814], [2.146, 3.421, 18.797], [0.092, 9.258, 18.808], [0.596, 1.234, 18.814], [-1.467, 7.065, 18.816], [1.119, 6.34, 18.81], [-3.0, 4.885, 18.806], [-0.424, 4.147, 18.811], [2.658, 8.531, 18.806]]}}, {"contact_face": "(110)", "contact_strains_percent": [4.1, 4.1], "area_angstrom2": 60.9, "formula": "Cd21Mo56Te28", "electron_barrier_eV": 0.16, "hole_barrier_eV": 1.09, "interface_energy_J_per_m2": 1.38, "rough_electron_barriers_at_the_semiconductors_upper_and_lower_faces_from_the_field_in_its_middle_eV": [0.22, 0.09], "k_mesh": [4, 4, 1], "largest_force_eV_per_angstrom": 0.12, "relaxation_settled": true, "thickest_mixed_layer_angstrom": 0.0, "contact_atoms": 56, "contact_atoms_over_3.6_angstrom_from_the_semiconductors": 40, "structure_from_the_learned_potential": {"lattice_angstrom": [[4.639, 6.561, 0.0], [-4.639, 6.561, 0.0], [-3.298, 0.022, 44.462]], "species": ["Mo", "Mo", "Mo", "Mo", "Mo", "Mo", "Mo", "Mo", "Mo", "Mo", "Mo", "Mo", "Mo", "Mo", "Mo", "Mo", "Te", "Te", "Te", "Te", "Cd", "Cd", "Te", "Te", "Cd", "Te", "Te", "Cd", "Cd", "Te", "Te", "Cd", "Cd", "Te", "Te", "Cd", "Cd", "Te", "Te", "Cd", "Cd", "Te", "Te", "Cd", "Cd", "Te", "Te", "Cd", "Cd", "Te", "Te", "Cd", "Cd", "Te", "Te", "Cd", "Cd", "Cd", "Cd", "Te", "Te", "Te", "Te", "Te", "Te", "Mo", "Mo", "Mo", "Mo", "Mo", "Mo", "Mo", "Mo", "Mo", "Mo", "Mo", "Mo", "Mo", "Mo", "Mo", "Mo", "Mo", "Mo", "Mo", "Mo", "Mo", "Mo", "Mo", "Mo", "Mo", "Mo", "Mo", "Mo", "Mo", "Mo", "Mo", "Mo", "Mo", "Mo", "Mo", "Mo", "Mo", "Mo", "Mo", "Mo"], "cartesian_positions_angstrom": [[0.98, 4.816, -19.054], [3.3, 6.5, -19.031], [0.973, 11.369, -18.993], [0.965, 8.095, -19.004], [-1.376, 6.443, -19.013], [0.96, 1.566, -18.987], [-1.361, 3.176, -18.969], [-1.34, 9.733, -18.958], [3.255, 4.924, -17.018], [-1.255, 4.836, -16.987], [-1.341, 8.068, -16.941], [0.949, 6.45, -16.939], [3.263, 8.079, -16.886], [-3.697, 6.479, -16.813], [1.0, 3.182, -16.794], [0.884, 9.783, -16.698], [-1.441, 9.888, -14.847], [-2.79, 4.937, -14.753], [1.506, 7.876, -14.731], [0.247, 1.535, -14.705], [0.224, 4.917, -14.479], [2.324, 6.859, -12.008], [0.095, 4.993, -11.67], [-0.037, 11.82, -11.609], [2.473, 3.628, -10.968], [2.305, 8.45, -9.518], [-2.322, 8.118, -9.181], [4.484, 6.646, -9.154], [0.127, 6.701, -9.169], [-0.007, 11.485, -6.938], [0.016, 4.912, -6.986], [-2.302, 9.835, -6.916], [-2.325, 3.294, -6.956], [-2.32, 8.201, -4.639], [2.32, 8.201, -4.639], [-4.639, 6.561, -4.639], [0.0, 6.561, -4.639], [0.0, 11.481, -2.32], [0.0, 4.92, -2.32], [-2.32, 9.841, -2.32], [-2.32, 3.28, -2.32], [-2.32, 8.201, 0.0], [2.32, 8.201, 0.0], [-4.639, 6.561, 0.0], [0.0, 6.561, 0.0], [0.0, 11.481, 2.32], [0.0, 4.92, 2.32], [-2.32, 9.841, 2.32], [-2.32, 3.28, 2.32], [-2.32, 8.201, 4.639], [2.32, 8.201, 4.639], [-4.639, 6.561, 4.639], [0.0, 6.561, 4.639], [0.004, 11.442, 6.928], [0.004, 4.881, 6.927], [-2.315, 9.788, 7.018], [-2.316, 3.228, 7.018], [0.02, 0.419, 8.752], [0.02, 6.979, 8.751], [2.339, 8.347, 9.436], [-2.298, 8.347, 9.436], [-0.561, 6.47, 12.542], [4.083, 6.471, 12.542], [0.528, 3.209, 12.551], [0.525, 9.769, 12.552], [-2.291, 9.77, 14.623], [2.276, 6.486, 14.623], [-2.293, 3.208, 14.624], [-2.366, 6.487, 14.624], [-0.004, 1.56, 14.653], [-0.004, 8.119, 14.654], [-0.013, 4.843, 14.667], [-0.016, 11.404, 14.668], [2.311, 8.121, 16.729], [-2.328, 8.121, 16.73], [-2.331, 4.842, 16.734], [2.308, 4.842, 16.735], [0.007, 3.198, 16.794], [0.006, 9.758, 16.795], [-0.029, 6.48, 16.795], [-0.029, 13.041, 16.796], [2.303, 6.484, 18.954], [2.314, 9.765, 18.954], [-0.013, 11.406, 18.927], [-0.011, 4.846, 18.927], [-2.335, 6.484, 18.955], [-0.012, 1.563, 18.926], [-0.011, 8.125, 18.927], [-2.326, 9.764, 18.953], [2.307, 8.12, 21.1], [-2.333, 4.842, 21.098], [-0.012, 13.045, 21.122], [-0.013, 6.481, 21.123], [-2.329, 8.127, 21.098], [-0.01, 3.203, 21.121], [-0.01, 9.764, 21.118], [2.312, 4.844, 21.103], [2.315, 9.762, 23.299], [-2.334, 6.491, 23.287], [-0.013, 1.568, 23.262], [-0.011, 8.132, 23.273], [-2.335, 9.775, 23.301], [-0.003, 4.845, 23.253], [-0.014, 11.408, 23.273], [2.309, 6.484, 23.288]]}, "structure_relaxed_in_r2scan": {"lattice_angstrom": [[4.639, 6.561, 0.0], [-4.639, 6.561, 0.0], [-3.298, -0.021, 44.394]], "species": ["Mo", "Mo", "Mo", "Mo", "Mo", "Mo", "Mo", "Mo", "Mo", "Mo", "Mo", "Mo", "Mo", "Mo", "Mo", "Mo", "Te", "Te", "Te", "Te", "Cd", "Cd", "Te", "Te", "Cd", "Te", "Te", "Cd", "Cd", "Te", "Te", "Cd", "Cd", "Te", "Te", "Cd", "Cd", "Te", "Te", "Cd", "Cd", "Te", "Te", "Cd", "Cd", "Te", "Te", "Cd", "Cd", "Te", "Te", "Cd", "Cd", "Te", "Te", "Cd", "Cd", "Cd", "Cd", "Te", "Te", "Te", "Te", "Te", "Te", "Mo", "Mo", "Mo", "Mo", "Mo", "Mo", "Mo", "Mo", "Mo", "Mo", "Mo", "Mo", "Mo", "Mo", "Mo", "Mo", "Mo", "Mo", "Mo", "Mo", "Mo", "Mo", "Mo", "Mo", "Mo", "Mo", "Mo", "Mo", "Mo", "Mo", "Mo", "Mo", "Mo", "Mo", "Mo", "Mo", "Mo", "Mo", "Mo", "Mo"], "cartesian_positions_angstrom": [[0.987, 4.837, -19.058], [3.306, 6.548, -19.007], [0.98, 11.394, -19.007], [0.945, 8.124, -19.039], [-1.382, 6.49, -19.0], [0.948, 1.602, -18.996], [-1.37, 3.216, -18.965], [-1.345, 9.773, -18.958], [3.285, 4.911, -17.005], [-1.256, 4.87, -16.982], [-1.352, 8.104, -16.95], [0.955, 6.487, -16.965], [3.206, 8.142, -16.924], [-3.681, 6.501, -16.822], [0.974, 3.179, -16.82], [0.966, 9.807, -16.767], [-1.548, 9.92, -14.8], [-2.783, 4.957, -14.761], [1.4, 7.878, -14.695], [0.186, 1.509, -14.719], [0.282, 4.926, -14.522], [2.426, 6.788, -12.137], [0.111, 4.992, -11.661], [-0.01, 11.701, -11.545], [2.43, 3.583, -10.952], [2.322, 8.412, -9.515], [-2.328, 8.068, -9.159], [4.464, 6.594, -9.148], [0.147, 6.665, -9.209], [0.003, 11.459, -6.908], [0.021, 4.914, -6.98], [-2.306, 9.826, -6.939], [-2.307, 3.259, -7.004], [-2.32, 8.201, -4.639], [2.32, 8.201, -4.639], [-4.639, 6.561, -4.639], [0.0, 6.561, -4.639], [0.0, 11.481, -2.32], [0.0, 4.92, -2.32], [-2.32, 9.841, -2.32], [-2.32, 3.28, -2.32], [-2.32, 8.201, 0.0], [2.32, 8.201, 0.0], [-4.639, 6.561, 0.0], [0.0, 6.561, 0.0], [0.0, 11.481, 2.32], [0.0, 4.92, 2.32], [-2.32, 9.841, 2.32], [-2.32, 3.28, 2.32], [-2.32, 8.201, 4.639], [2.32, 8.201, 4.639], [-4.639, 6.561, 4.639], [0.0, 6.561, 4.639], [0.008, 11.435, 6.915], [0.008, 4.876, 6.916], [-2.315, 9.779, 7.023], [-2.314, 3.218, 7.023], [0.035, 0.409, 8.747], [0.033, 6.969, 8.752], [2.355, 8.332, 9.422], [-2.286, 8.335, 9.424], [-0.673, 6.478, 12.581], [3.977, 6.476, 12.59], [0.623, 3.226, 12.594], [0.641, 9.78, 12.587], [-2.295, 9.771, 14.705], [2.263, 6.496, 14.706], [-2.288, 3.206, 14.7], [-2.374, 6.485, 14.703], [-0.02, 1.57, 14.692], [-0.02, 8.13, 14.684], [-0.014, 4.857, 14.708], [-0.014, 11.402, 14.708], [2.302, 8.121, 16.77], [-2.334, 8.125, 16.771], [-2.334, 4.844, 16.781], [2.305, 4.843, 16.771], [0.022, 3.207, 16.848], [0.025, 9.764, 16.849], [-0.054, 6.492, 16.847], [-0.049, 13.048, 16.842], [2.286, 6.482, 18.973], [2.325, 9.769, 18.971], [-0.021, 11.408, 18.947], [-0.01, 4.849, 18.947], [-2.352, 6.483, 18.978], [-0.018, 1.561, 18.943], [-0.012, 8.123, 18.944], [-2.318, 9.763, 18.971], [2.304, 8.116, 21.084], [-2.336, 4.834, 21.078], [-0.022, 13.05, 21.114], [-0.025, 6.481, 21.116], [-2.333, 8.117, 21.082], [-0.009, 3.198, 21.116], [-0.008, 9.767, 21.115], [2.309, 4.832, 21.088], [2.312, 9.755, 23.265], [-2.337, 6.476, 23.258], [-0.029, 1.562, 23.222], [-0.019, 8.118, 23.224], [-2.337, 9.758, 23.264], [-0.004, 4.84, 23.218], [-0.011, 11.407, 23.215], [2.302, 6.477, 23.248]]}}, {"contact_face": "(110)", "contact_strains_percent": [-1.8, -1.8], "area_angstrom2": 60.9, "formula": "Cd19Mo54Te24", "electron_barrier_eV": -0.1, "hole_barrier_eV": 1.34, "interface_energy_J_per_m2": 1.58, "rough_electron_barriers_at_the_semiconductors_upper_and_lower_faces_from_the_field_in_its_middle_eV": [-0.04, -0.16], "k_mesh": [4, 4, 1], "largest_force_eV_per_angstrom": 0.06, "relaxation_settled": true, "thickest_mixed_layer_angstrom": 0.0, "contact_atoms": 54, "contact_atoms_over_3.6_angstrom_from_the_semiconductors": 36, "structure_from_the_learned_potential": {"lattice_angstrom": [[4.639, 6.561, 0.0], [-4.639, 6.561, 0.0], [-2.658, -1.578, 38.19]], "species": ["Mo", "Mo", "Mo", "Mo", "Mo", "Mo", "Mo", "Mo", "Mo", "Mo", "Mo", "Mo", "Mo", "Mo", "Mo", "Mo", "Mo", "Mo", "Te", "Te", "Te", "Te", "Cd", "Te", "Te", "Cd", "Cd", "Te", "Te", "Cd", "Cd", "Te", "Te", "Cd", "Cd", "Te", "Te", "Cd", "Cd", "Te", "Te", "Cd", "Cd", "Te", "Te", "Cd", "Cd", "Te", "Te", "Cd", "Cd", "Te", "Te", "Cd", "Cd", "Cd", "Te", "Te", "Cd", "Te", "Te", "Mo", "Mo", "Mo", "Mo", "Mo", "Mo", "Mo", "Mo", "Mo", "Mo", "Mo", "Mo", "Mo", "Mo", "Mo", "Mo", "Mo", "Mo", "Mo", "Mo", "Mo", "Mo", "Mo", "Mo", "Mo", "Mo", "Mo", "Mo", "Mo", "Mo", "Mo", "Mo", "Mo", "Mo", "Mo", "Mo"], "cartesian_positions_angstrom": [[-2.634, 8.756, -16.913], [-1.068, 6.609, -16.889], [0.475, 8.756, -16.859], [0.47, 4.418, -16.836], [-1.068, 2.183, -16.82], [-2.627, 4.401, -16.824], [-1.069, 10.994, -16.806], [-4.169, 6.587, -16.811], [2.011, 6.603, -16.795], [-1.124, 8.748, -14.701], [-1.058, 4.505, -14.698], [0.468, 2.218, -14.627], [2.013, 4.34, -14.662], [-2.62, 6.622, -14.623], [2.09, 8.794, -14.557], [0.478, 10.916, -14.548], [0.486, 6.616, -14.494], [3.56, 6.544, -14.382], [0.352, 8.872, -12.469], [-0.958, 3.078, -12.42], [-3.901, 5.951, -12.312], [1.861, 5.68, -12.299], [-2.634, 9.036, -12.164], [-2.334, 8.336, -9.394], [2.369, 8.305, -9.312], [-0.003, 0.144, -9.138], [0.051, 6.946, -8.807], [0.034, 11.472, -6.993], [-0.036, 4.901, -6.944], [-2.316, 9.9, -6.932], [-2.322, 3.215, -6.949], [-2.32, 8.201, -4.639], [2.32, 8.201, -4.639], [-4.639, 6.561, -4.639], [0.0, 6.561, -4.639], [0.0, 11.481, -2.32], [0.0, 4.92, -2.32], [-2.32, 9.841, -2.32], [-2.32, 3.28, -2.32], [-2.32, 8.201, 0.0], [2.32, 8.201, 0.0], [-4.639, 6.561, 0.0], [0.0, 6.561, 0.0], [0.0, 11.481, 2.32], [0.0, 4.92, 2.32], [-2.32, 9.841, 2.32], [-2.32, 3.28, 2.32], [-2.32, 8.201, 4.639], [2.32, 8.201, 4.639], [-4.639, 6.561, 4.639], [0.0, 6.561, 4.639], [0.005, 11.465, 7.064], [0.13, 4.86, 6.799], [-2.208, 9.695, 7.017], [-2.264, 3.322, 6.946], [0.776, 6.995, 8.616], [3.148, 8.214, 9.667], [-1.331, 8.45, 9.706], [-0.609, 11.857, 9.867], [-2.263, 5.053, 10.172], [1.057, 4.527, 10.222], [-2.176, 7.194, 12.138], [2.45, 9.397, 12.157], [-0.638, 9.412, 12.259], [3.984, 7.188, 12.271], [0.907, 7.205, 12.287], [0.907, 2.777, 12.34], [-0.616, 5.011, 12.336], [0.86, 11.571, 12.375], [2.497, 5.014, 12.417], [-0.626, 7.207, 14.463], [-0.639, 2.816, 14.498], [2.449, 7.228, 14.487], [0.915, 9.381, 14.496], [-3.723, 7.189, 14.514], [-2.182, 9.352, 14.505], [-2.185, 5.012, 14.535], [0.919, 5.01, 14.566], [-0.631, 11.57, 14.595], [0.908, 2.816, 16.81], [4.001, 7.21, 16.804], [2.452, 5.01, 16.803], [-0.636, 5.013, 16.804], [2.456, 9.379, 16.798], [0.907, 7.202, 16.804], [-2.179, 7.199, 16.799], [0.912, 11.567, 16.805], [-0.637, 9.366, 16.8], [-0.635, 2.836, 19.069], [2.45, 7.195, 19.07], [0.905, 5.007, 19.074], [-2.178, 5.006, 19.067], [0.907, 9.376, 19.068], [-0.635, 7.195, 19.071], [-3.728, 7.209, 19.061], [-0.64, 11.555, 19.062], [-2.184, 9.388, 19.078]]}, "structure_relaxed_in_r2scan": {"lattice_angstrom": [[4.639, 6.561, 0.0], [-4.639, 6.561, 0.0], [-2.658, -1.622, 38.187]], "species": ["Mo", "Mo", "Mo", "Mo", "Mo", "Mo", "Mo", "Mo", "Mo", "Mo", "Mo", "Mo", "Mo", "Mo", "Mo", "Mo", "Mo", "Mo", "Te", "Te", "Te", "Te", "Cd", "Te", "Te", "Cd", "Cd", "Te", "Te", "Cd", "Cd", "Te", "Te", "Cd", "Cd", "Te", "Te", "Cd", "Cd", "Te", "Te", "Cd", "Cd", "Te", "Te", "Cd", "Cd", "Te", "Te", "Cd", "Cd", "Te", "Te", "Cd", "Cd", "Cd", "Te", "Te", "Cd", "Te", "Te", "Mo", "Mo", "Mo", "Mo", "Mo", "Mo", "Mo", "Mo", "Mo", "Mo", "Mo", "Mo", "Mo", "Mo", "Mo", "Mo", "Mo", "Mo", "Mo", "Mo", "Mo", "Mo", "Mo", "Mo", "Mo", "Mo", "Mo", "Mo", "Mo", "Mo", "Mo", "Mo", "Mo", "Mo", "Mo", "Mo"], "cartesian_positions_angstrom": [[-2.633, 8.818, -16.93], [-1.087, 6.665, -16.91], [0.461, 8.82, -16.894], [0.462, 4.483, -16.859], [-1.079, 2.258, -16.873], [-2.634, 4.464, -16.833], [-1.075, 11.048, -16.828], [-4.185, 6.64, -16.842], [2.002, 6.653, -16.81], [-1.107, 8.81, -14.742], [-1.078, 4.533, -14.691], [0.446, 2.285, -14.757], [2.016, 4.416, -14.662], [-2.636, 6.639, -14.608], [2.052, 8.829, -14.645], [0.476, 10.972, -14.594], [0.48, 6.645, -14.526], [3.564, 6.57, -14.356], [0.335, 8.895, -12.488], [-0.949, 2.937, -12.47], [-3.85, 5.948, -12.244], [1.811, 5.656, -12.268], [-2.641, 8.967, -12.261], [-2.324, 8.319, -9.39], [2.357, 8.273, -9.306], [0.008, 0.123, -9.182], [0.036, 6.921, -8.798], [0.034, 11.472, -6.979], [-0.02, 4.876, -6.919], [-2.298, 9.859, -6.977], [-2.326, 3.206, -6.975], [-2.32, 8.201, -4.639], [2.32, 8.201, -4.639], [-4.639, 6.561, -4.639], [0.0, 6.561, -4.639], [0.0, 11.481, -2.32], [0.0, 4.92, -2.32], [-2.32, 9.841, -2.32], [-2.32, 3.28, -2.32], [-2.32, 8.201, 0.0], [2.32, 8.201, 0.0], [-4.639, 6.561, 0.0], [0.0, 6.561, 0.0], [0.0, 11.481, 2.32], [0.0, 4.92, 2.32], [-2.32, 9.841, 2.32], [-2.32, 3.28, 2.32], [-2.32, 8.201, 4.639], [2.32, 8.201, 4.639], [-4.639, 6.561, 4.639], [0.0, 6.561, 4.639], [0.045, 11.48, 7.051], [0.098, 4.843, 6.766], [-2.204, 9.764, 7.006], [-2.274, 3.236, 7.078], [0.661, 7.023, 8.563], [3.073, 8.153, 9.593], [-1.436, 8.513, 9.645], [-0.64, 11.786, 9.922], [-2.294, 5.043, 10.184], [1.018, 4.613, 10.243], [-2.188, 7.22, 12.151], [2.44, 9.411, 12.161], [-0.651, 9.379, 12.267], [3.975, 7.249, 12.276], [0.91, 7.256, 12.299], [0.902, 2.776, 12.355], [-0.647, 5.041, 12.393], [0.863, 11.597, 12.416], [2.462, 5.031, 12.471], [-0.648, 7.224, 14.475], [-0.65, 2.839, 14.502], [2.437, 7.243, 14.498], [0.903, 9.407, 14.521], [-3.746, 7.206, 14.54], [-2.198, 9.377, 14.516], [-2.198, 5.028, 14.568], [0.9, 5.027, 14.586], [-0.647, 11.588, 14.603], [0.896, 2.838, 16.801], [3.987, 7.219, 16.809], [2.438, 5.032, 16.802], [-0.655, 5.033, 16.792], [2.442, 9.396, 16.797], [0.893, 7.221, 16.79], [-2.193, 7.216, 16.801], [0.894, 11.589, 16.803], [-0.653, 9.387, 16.802], [-0.651, 2.853, 19.062], [2.44, 7.212, 19.057], [0.898, 5.026, 19.069], [-2.194, 5.026, 19.062], [0.896, 9.394, 19.053], [-0.652, 7.21, 19.066], [-3.748, 7.224, 19.047], [-0.648, 11.575, 19.056], [-2.198, 9.403, 19.07]]}}], "notes_on_the_results": {"notes": ["in cells 1, 2, 3 and 4 the two interfaces together are rich in the semiconductor's anions, as the search could choose among a face's endings and add atoms; a real contact with fewer to draw on could have another barrier", "at electron barriers under 0.12 eV the Fermi level is inside r²SCAN's own conduction band, whose electrons may hold the barrier up", "the search could add or remove atoms at the chemical potentials given, as if from a reservoir, and the interface energy includes what that gained; had the two crystals been their only source, with pure elements left over, the same cells would give 1.88 J/m², or less if those elements reacted in turn", "the calculated gap is 0.2 to 0.4 eV narrower than the measured one"]}, "run_times": ["structure search with the learned potential PET-MAD, 4 runs (87 to 105 atoms): 335 to 472 s each on 16 vCPUs (AMD EPYC, Intel Xeon).", "r²SCAN relaxation in our DFT code, 4 runs (87 to 105 atoms): 103 to 274 s each on 16 vCPUs (AMD EPYC).", "r²SCAN single point in our DFT code (87 atoms): 399 s on 16 vCPUs (AMD EPYC).", "r²SCAN single point in our DFT code, 3 runs (94 to 105 atoms): 190 to 250 s each on 16 vCPUs (AMD EPYC)."]}